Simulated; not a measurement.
{"formula": "CsNaTe", "space_group": "P4/nmm", "property": "Seebeck coefficient against doping and temperature", "of": {"carriers": "electrons"}, "method": {"name": "Boltzmann equation at a constant relaxation time, on HSE06's bands with spin–orbit coupling, as our own script fitted them to its levels and r²SCAN's", "program": "The DFT code and BoltzTraP2 26.3.1", "known_error": "In our only tests with gaps over 1 eV in r²SCAN, on three oxides and TiCoSb, whose gaps reach 2.2 eV, it fell short of all 14 measured coefficients, typically by a third. Our checks add no k-points between the lines that a note describes, so a value can occasionally be off by several times what they show, above all where many bands cross near an edge, as in a supercell."}, "notes": ["Each mass is that of one parabolic band with as many electrons and the same conductivity or Seebeck coefficient.", "The values without an axis are for grains of all orientations side by side.", "While one sign of carrier conducts, the coefficient depends on how the relaxation time changes with energy, and not on its length. The second set of values has scattering in proportion to the density of states, which in doped crystals missed measurements by more, nearly always falling short, and sometimes had the wrong sign.", "Doping only moves the Fermi level in the static crystal's bands, which is crude at 10²¹ per cm³. Phonon drag and polarons are left out, and whether the crystal can be so doped or so heated isn't calculated.", "The remaining notes are on the crystal's structure and ground state.", "The gap in r²SCAN+rVV10 is typically 20 to 30% too narrow, by our tests.", "With spin–orbit coupling a gap in r²SCAN+rVV10 is usually too narrow, so it needn't be nearer the real one than the gap without."], "caution": "The crystal's structure or ground state is in some doubt; see the notes after the results.", "structure": {"origin_choice": 2, "cell": {"a": 5.278, "c": 8.508}, "sites": [["Cs", "2c", 0.25, 0.25, 0.3449], ["Na", "2a", 0.75, 0.25, 0], ["Te", "2c", 0.25, 0.25, 0.7998]], "relaxed_in": "r²SCAN+rVV10", "starting_structure": "a calculated one from the Materials Project"}, "values": {"net_doping_per_cm3": [1e+18, 1e+19, 1e+20, 1e+21], "seebeck_coefficient_microvolt_per_K": {"300 K": [-314, -132, -33, null], "600 K": [-398, -206, -73, null], "900 K": [-455, -262, -114, null]}, "seebeck_coefficient_with_scattering_by_density_of_states_microvolt_per_K": {"300 K": [-278, null, 3, null], "600 K": [-355, -165, -7, null], "900 K": [-398, -204, -29, null]}, "seebeck_coefficient_by_axis_microvolt_per_K": {"a": {"300 K": [-314, -129, -37, null], "600 K": [-395, -204, -80, null], "900 K": [-456, -263, -123, null]}, "c": {"300 K": [null, -138, -26, null], "600 K": [-402, -211, -60, null], "900 K": [-453, -258, -96, null]}}, "conductivity_over_relaxation_time_1e18_per_ohm_m_s": {"300 K": [0.12, 1.2, 11, null], "600 K": [0.12, 1.2, 11, null], "900 K": [0.12, 1.1, 9.8, null]}, "conductivity_over_relaxation_time_by_axis_1e18_per_ohm_m_s": {"a": {"300 K": [0.12, 1.2, 11, null], "600 K": [0.12, 1.2, 10, null], "900 K": [0.11, 1.1, 9.7, null]}, "c": {"300 K": [null, 1.2, 12, null], "600 K": [0.12, 1.3, 11, null], "900 K": [0.12, 1.2, 9.9, null]}}, "fermi_level_above_the_conduction_band_bottom_eV": {"300 K": [-0.03, 0.06, 0.32, null], "600 K": [-0.11, 0.03, 0.3, null], "900 K": [-0.21, -0.02, 0.27, null]}, "conductivity_mass_in_electron_masses": {"300 K": [0.24, 0.23, 0.25, null], "600 K": [0.24, 0.24, 0.27, null], "900 K": [0.24, 0.25, 0.29, null]}, "seebeck_mass_in_electron_masses": {"300 K": [0.24, 0.24, 0.24, null], "600 K": [0.24, 0.24, 0.27, null], "900 K": [0.25, 0.25, 0.3, null]}, "highest_power_factor_over_relaxation_time_1e10_W_per_m_K2_s": {"300 K": 2.1, "600 K": 7.9, "900 K": 16}, "doping_at_that_power_factor_per_cm3": {"300 K": 9e+18, "600 K": 3e+20, "900 K": 4e+20}, "seebeck_coefficient_at_that_power_factor_microvolt_per_K": {"300 K": -138, "600 K": -56, "900 K": -79}, "with_a_coefficient_of_at_least_100_microvolt_per_K": {"highest_power_factor_over_relaxation_time_1e10_W_per_m_K2_s": {"600 K": 5.8, "900 K": 14}, "doping_at_that_power_factor_per_cm3": {"600 K": 3e+19, "900 K": 2e+20}, "seebeck_coefficient_at_that_power_factor_microvolt_per_K": {"600 K": -132, "900 K": -101}}, "gap_of_these_bands_eV": 2.63}, "ground_state": {"method": "r²SCAN+rVV10", "program": "dft", "energy_above_hull_meV_per_atom": 0, "magnetic_order": "none"}, "notes_on_the_results": {"notes": ["The bands are r²SCAN's, corrected by a fit to HSE06's own levels at 72 k-points. Near the edges the fit misses a point that is left out of it by about 26 meV, on average.", "The bands have a gap of 2.63 eV, against a gap of 2.44 eV in r²SCAN with spin–orbit coupling.", "Within 0.3 eV of their bottom, the conduction bands have minima at Γ (one valley).", "The sums count the calculated bands' states within 1.2 eV of the band edges, with BoltzTraP2's limit on the Fermi function's argument (fd._FD_XMAX) set to 60. For the second set, our script finds the mean squared velocity at each energy in bins of 0.005 meV, on up to eight randomly shifted k-meshes.", "BoltzTraP2 interpolated the bands from 164 k-points that symmetry leaves distinct, and misses further points near the edges by about 1 meV. The crystal's lattice planes lie up to 8.5 Å apart, so each k-point near a band edge was put on a line of 12 across the zone, at right angles to those planes. As a check, the sums were repeated with lines of half as many, and with a Fourier series that is smoother from one line to the next, each time with other random shifts. That changes the given tables of Seebeck coefficients and conductivities by 5% or less, with a coefficient's size taken as at least 86 μV/K and at most 500. Any that it changes by over 5%, or doesn't give, is null, as is an axis's coefficient wherever its conductivity is. So is any mass or power factor that rests on one, or itself changes by over 10%, or whose best doping isn't settled.", "A Seebeck coefficient is also null where the Fermi level would lie over 0.5 eV beyond the gap, which wasn't calculated.", "The highest power factor is sought among the dopings of 10¹⁷ to 10²¹ per cm³ that give the coefficient the carriers' own sign, and leave the Fermi level within 0.5 eV of the gap. At 600 and 900 K it is still rising at one of those limits. At 600 and 900 K its coefficient is under 100 μV/K in size, so the carriers' own conduction of heat would leave a poor thermoelectric.", "The remaining notes are on the crystal's structure and ground state.", "Learned potentials relaxed some other structures of this formula and put them higher, and DFT didn't calculate them, so one may still be lower."]}, "run_times": {"this_property": ["r²SCAN single point, 2 runs (6 atoms): 7 s (36 k-points) and 8 s (150 k-points) on 4 vCPUs (AMD EPYC).", "r²SCAN single point with band energies, 2 runs (6 atoms, 36 k-points): 8 s (bands at 12 k-points) and 12 s (bands at 46 k-points) on 4 vCPUs (AMD EPYC).", "r²SCAN+SOC single point with band energies, 3 runs (6 atoms, 36 k-points): from 8 s (bands at 25 k-points) to 11 s (bands at 39 k-points) on 16 vCPUs (AMD EPYC), summing to 30 s.", "r²SCAN+SOC single point with band energies (6 atoms, 36 k-points, bands at 10 k-points): 14 s on 4 vCPUs (AMD EPYC).", "Gaussian-process model of a hybrid's correction to the bands, 5 runs: 1 to 2 s each on 4 vCPUs, summing to 6 s.", "HSE06+SOC single point with band energies, 4 runs (6 atoms, 32 k-points, light settings): from 56 s (bands at 13 k-points) to 82 s (bands at 15 k-points) on 16 vCPUs (AMD EPYC), summing to 4.6 min.", "r²SCAN+SOC single point with band energies (6 atoms, 36 k-points, bands at 111 k-points): 21 s on 16 vCPUs (Intel Xeon).", "BoltzTraP2, band interpolation and Boltzmann transport, 3 runs (6 atoms, 7 bands): from 9 s (164 irreducible k-points) to 11 s (117 irreducible k-points) on 4 vCPUs (AMD EPYC), summing to 30 s.", "BoltzTraP2, band interpolation and search for valleys (6 atoms, 7 bands, 59 irreducible k-points): 3 s on 4 vCPUs (AMD EPYC).", "Together these used 93 vCPU-minutes."]}}